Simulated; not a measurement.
{"formula": "GaIrS3", "space_group": "P2_1/m", "property": "lattice thermal conductivity", "of": {"temperature_K": 300}, "method": {"name": "the phonons' Boltzmann equation with three-phonon, four-phonon and isotope scattering, and wave-like tunnelling between branches, on forces from r²SCAN+rVV10", "program": "The DFT code, phono3py 4.13 and FourPhonon 1.3, with our own scripts for the force constants", "known_error": "In our test of r²SCAN+rVV10 near 300 K on 14 crystals of layers or chains, and none of molecules, it was typically a factor of 1.4 from the measured value, and mostly too high."}, "notes": ["The conductivity is a mean over directions, for the perfect lattice as it is at 0 K, whether or not that survives to this temperature.", "The force constants were fitted to the forces in 142 randomly displaced supercells, with Born charges found by perturbation theory with r²SCAN.", "Across weak bonds the value is the least sure: in three layered crystals, other random supercells moved it by 11 to 24%, and the ratio of the best direction to the worst by up to 37%.", "The strongest bonds set the cubic forces' share, which says little of a loosely held atom.", "The carriers' medians are weighted by the heat that each mode carries, and that of the free path needn't be the product of the other two. These medians follow whichever modes still carry the heat, so more scattering can raise them.", "The carriers' speed along a direction is only its part that way, and the figures that name no direction are of the mean.", "Branches are counted from the lowest at each wavevector.", "The phonons' mesh has 945 wavevectors, and a listed mode's share of the heat is that of all its equivalent wavevectors together. The modes nearest Γ also stand for the longer waves that the mesh misses, so their shares, and those of the lowest frequencies, depend on the mesh.", "Tunnelling between branches is in the conductivity, and is left out of the shares of the heat and of the medians.", "The grains' walls are taken to scatter every phonon. The values by axis within one grain include tunnelling.", "The crystal is taken as perfectly ordered, and any mixing of its elements on one kind of site, as in a solid solution, would usually lower the conductivity, and greatly if their masses differ widely.", "An element's sites are numbered in the order in which the structure lists them.", "Wavevectors q are in the reciprocal axes of the conventional cell.", "The values leave out spin–orbit coupling.", "The remaining notes are on the crystal's structure and ground state.", "The gap in r²SCAN+rVV10 is typically 20 to 30% too narrow, by our tests."], "values": {"conductivity_W_per_m_K": 16, "conductivity_by_axis_W_per_m_K": {"a": 13, "b": 34, "c": 2.1}, "principal_conductivities_W_per_m_K": [1.9, 13, 34], "isotopically_pure_conductivity_W_per_m_K": 17, "conductivity_in_100_nm_grains_W_per_m_K": 7.6, "conductivity_by_axis_within_one_100_nm_grain_W_per_m_K": {"a": 5.3, "b": 17, "c": 0.71}, "frequency_below_which_heat_is_carried_in_100_nm_grains_cm-1": {"50%": 75, "90%": 139}, "percent_of_heat_by_the_lowest_three_branches_in_100_nm_grains": 51, "lattice_thermal_diffusivity_mm2_per_s": 9.0, "isochoric_heat_capacity_MJ_per_m3_K": 1.82, "heat_carriers": {"median_free_path_nm": 110, "median_speed_km_per_s": 2.5, "median_lifetime_ps": 37, "percent_of_heat_capacity_that_carries_half_the_heat": 1.5}, "heat_carriers_along_the_best_direction": {"median_speed_km_per_s": 2.4, "median_lifetime_ps": 31, "percent_of_heat_capacity_that_carries_half_the_heat": 1.5}, "heat_carriers_along_the_worst_direction": {"median_speed_km_per_s": 1.2, "median_lifetime_ps": 130, "percent_of_heat_capacity_that_carries_half_the_heat": 0.07}, "frequency_below_which_heat_is_carried_cm-1": {"50%": 53, "90%": 123}, "percent_of_heat_by_frequency_cm-1": {"0 to 20": 12, "20 to 40": 25, "40 to 60": 20, "60 to 80": 17, "80 to 100": 7, "100 to 120": 9, "120 to 140": 7, "over 140": 5}, "percent_of_heat_by_branch": {"1": 14, "2": 27, "3": 27, "4": 10, "5": 6, "6": 4, "7 to 30": 13}, "modes_that_carry_the_most_heat": [{"branch": 3, "at": "q = (0, 1/15, 1/7)", "equivalent_wavevectors": 4, "frequency_cm-1": 34, "speed_km_per_s": 5.1, "lifetime_ps": 150, "percent_of_heat": 3.5}, {"branch": 3, "at": "q = (0, 1/15, 0)", "equivalent_wavevectors": 2, "frequency_cm-1": 33, "speed_km_per_s": 5.3, "lifetime_ps": 170, "percent_of_heat": 2.9}, {"branch": 2, "at": "q = (0, 1/15, 0)", "equivalent_wavevectors": 2, "frequency_cm-1": 17, "speed_km_per_s": 2.8, "lifetime_ps": 370, "percent_of_heat": 1.7}, {"branch": 2, "at": "q = (1/9, 0, 0)", "equivalent_wavevectors": 2, "frequency_cm-1": 17, "speed_km_per_s": 2.6, "lifetime_ps": 420, "percent_of_heat": 1.6}, {"branch": 3, "at": "q = (1/9, 1/15, 0)", "equivalent_wavevectors": 4, "frequency_cm-1": 42, "speed_km_per_s": 4.7, "lifetime_ps": 78, "percent_of_heat": 1.6}, {"branch": 3, "at": "q = (1/9, 1/15, −1/7)", "equivalent_wavevectors": 4, "frequency_cm-1": 42, "speed_km_per_s": 4.5, "lifetime_ps": 71, "percent_of_heat": 1.3}, {"branch": 2, "at": "q = (1/9, 0, −1/7)", "equivalent_wavevectors": 2, "frequency_cm-1": 16, "speed_km_per_s": 2.5, "lifetime_ps": 390, "percent_of_heat": 1.2}, {"branch": 3, "at": "q = (0, 1/15, 2/7)", "equivalent_wavevectors": 4, "frequency_cm-1": 36, "speed_km_per_s": 4.5, "lifetime_ps": 79, "percent_of_heat": 1.1}], "heat_capacity_weighted_anharmonic_linewidth_percent_of_frequency": 1.1, "cubic_forces_at_classical_thermal_displacements_percent_of_harmonic": 15, "four_phonon_percent_of_heat_carrying_phonons_scattering": 6, "tunnelling_percent_of_conductivity": 1}, "structure": {"cell": {"a": 6.079, "b": 3.608, "c": 9.215, "beta": 97.86}, "sites": [["Ga", "2e", 0.0214, 0.25, 0.2552], ["Ir", "2e", 0.4586, 0.25, 0.8302], ["S", "2e", 0.146, 0.25, 0.6498], ["S", "2e", 0.3902, 0.25, 0.2928], ["S", "2e", 0.7091, 0.25, 0.0559]], "relaxed_in": "r²SCAN+rVV10", "starting_structure": "a calculated one from the Alexandria database"}, "ground_state": {"method": "r²SCAN+rVV10", "program": "dft", "energy_above_hull_meV_per_atom": 90, "magnetic_order": "none"}, "notes_on_the_results": {"notes": ["The direction of the lowest principal value lies 1° from the normal to a and b.", "The conductivity would be 7% higher without four-phonon scattering, and 8% lower in the relaxation-time approximation.", "Our own correction for the longest sound waves, which phono3py's mesh samples poorly, gives 10% of the conductivity.", "By the fitted force constants, the lowest optical mode at Γ is 44 cm⁻¹, moving the atoms mostly along a, with 37% of its kinetic energy on Ir, 34% on Ga and 29% on S (17% on S1); and the lowest mode of the waves that double the cell, at q = (0, 0, 1/2), is 15 cm⁻¹, moving the atoms mostly along b, with 54% of its kinetic energy on Ir, 27% on S and 19% on Ga. Under 40 cm⁻¹ the fit can be off by tens of cm⁻¹, and can hide a weak instability. A mode can be low because its atoms are heavy, so these shares needn't show which atom is held most loosely.", "A separate calculation of its harmonic spectrum, by frozen waves, found no imaginary mode at its own wavevectors."]}, "run_times": {"this_property": ["Drawing of randomly displaced supercells: 2 s on 4 vCPUs (AMD EPYC).", "r²SCAN+rVV10 single point, 140 runs: from 5 s (40 atoms, 2×2×2 k-mesh) to 23 s (50 atoms, 24 k-points) on 16 vCPUs (AMD EPYC), summing to 23 min.", "r²SCAN+rVV10 single point, 6 runs (30 atoms, 10 k-points): 16 to 18 s each on 4 vCPUs (AMD EPYC), summing to 1.8 min.", "r²SCAN DFPT permittivity and Born charges with their ground state (10 atoms, 120 k-points, further k-points of its own for the field's response): 35 s on 16 vCPUs (AMD EPYC).", "phono3py and FourPhonon, phonon Boltzmann transport with three-phonon scattering and randomly sampled four-phonon processes, after a fit of force constants to given forces (10 atoms, 945 three-phonon q-points): 7.1 min on 16 vCPUs (AMD EPYC).", "Together these used 8.3 vCPU-hours."]}}